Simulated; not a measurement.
{"material": "amorphous La₅₀Te₅₀ oxide", "family": "optical oxide films and glasses", "design": {"base": "Te", "second": "La", "second_percent": 50, "third": null, "third_percent": 0, "fourth": null, "fourth_percent": 0}, "nominal_atomic_percent": {"La": 18.18, "O": 63.64, "Te": 18.18}, "method": "One cell of this glass, which learned potentials quenched from the melt and DFT then relaxed. One cell's values scatter about the glass's. Springs kept the hot anions from pairing. So fast a quench leaves more disorder than a real glass has, and the composition may really crystallise or unmix. VASP then calculated the cells in r²SCAN+rVV10 at one k-point, without spin. A cell counts as relaxed if no force is over 0.15 eV/Å. A learned potential proposes how the ions follow a strain or a field, and directions in which it slides are pinned. That can leave one cell's modulus a fifth too high. The moduli are Voigt's averages, an upper bound. Neighbours are counted within 1.32 times the cation's usual distance to its three nearest anions, and their means are over the cations. The mean bond length averages each kind of bond's median. The formation energy is from the elements' crystals and molecules, whose runs had their own cutoff and k-meshes, with no correction. The electrons' responses are plain r²SCAN's. The spectrum is of independent electrons on a finer mesh, with the empty bands raised by HSE06's shift. Tauc's line is fitted where α is 30,000 to 200,000 per cm, and no gap is given where it ends well below the cells' lowest transitions. The index is at 633 nm, from ε∞ in a finite field, with that spectrum's dispersion.", "check_against_measurements": {"summary": "Against measurements on dense films and bulk glasses of oxides and oxynitrides, this method's mean error, and its root-mean-square error in a change, were: density 1% low and 5% (45 cases); Young's modulus 18% low and 21% (29 cases); index 1% high and 3% (34 cases); dielectric constant κ 3% low and 37% (76 cases); Tauc gap 13% low and 23% (31 cases, and 1 with no value). Over amorphous materials of all sorts, they were 1% high and 2% for 50 bond lengths, and 1% high and 13% for 53 coordination numbers. No formation energy or thermal conductivity was compared.", "properties": {"density": {"bar": "met", "least_change_taken_as_resolved": "12%"}, "Young's modulus": {"bar": "missed, with an error in a change of 21% (23% among films), against a bar of 11% and 64% for predicting no change", "least_change_taken_as_resolved": "26%"}, "refractive index": {"bar": "missed, with an error in a change of 4.1% among films, against a bar of 3.5% and 19% for predicting no change", "least_change_taken_as_resolved": "7%"}, "dielectric constant κ": {"bar": "missed, with an error in a change of 37% (45% among films), against a bar of 15% and 90% for predicting no change", "least_change_taken_as_resolved": "57%"}, "Tauc gap": {"bar": "missed, with an error in a change of 23%, against a bar of 9% and 39% for predicting no change", "least_change_taken_as_resolved": "26%"}, "mean bond length": {"bar": "missed, with an error in a change of 2.7% among films, against a bar of 2% and 22% for predicting no change", "least_change_taken_as_resolved": "4%"}, "mean coordination number": {"bar": "missed, with an error in a change of 13% (15% among films), against a bar of 10% and 69% for predicting no change", "least_change_taken_as_resolved": "17%"}}}, "known_limit": "In the comparison with measurements, five of nine films with much La or Zr had a calculated κ of 1.6 to 1.8 times the measured one, though two of LaLuO₃ had a third too little. So a rise in κ that comes from adding either may not be real.", "atoms_in_the_cell": {"La": 18, "O": 63, "Te": 18}, "density_g_per_cm3": 5.757, "youngs_modulus_gpa": 55.643, "mean_coordination": 5.556, "mean_bond_length_angstrom": 2.315, "formation_energy_ev_per_atom": -2.425, "static_dielectric_constant": 17.387, "refractive_index": 2.04, "tauc_gap_ev": 3.745, "bulk_modulus_gpa": 42.294, "shear_modulus_gpa": 21.723, "electronic_dielectric_constant": 3.983, "hse06_gap_between_levels_at_gamma_ev": 3.602, "failures": [], "structure_from_the_learned_potential": {"cubic_cell_side_angstrom": 11.955, "positions_angstrom": {"La": [[8.82, 0.97, 3.033], [3.029, 8.665, 10.311], [0.145, 2.705, 1.559], [2.215, 11.948, 3.996], [5.086, 5.761, 8.996], [8.393, 11.39, 7.083], [1.948, 3.461, 6.925], [1.814, 8.828, 1.929], [8.446, 6.89, 8.814], [9.125, 1.179, 10.571], [10.703, 10.175, 4.402], [8.937, 8.719, 1.322], [10.478, 5.5, 3.326], [2.795, 5.445, 1.053], [5.412, 9.926, 2.321], [6.42, 10.469, 10.407], [8.256, 4.607, 0.009], [0.251, 0.358, 8.532]], "O": [[4.044, 8.21, 0.816], [1.976, 3.462, 11.631], [7.883, 2.193, 0.657], [11.463, 8.135, 1.371], [1.541, 10.002, 8.725], [11.937, 4.744, 7.728], [0.243, 5.261, 1.423], [4.236, 5.905, 11.226], [3.578, 7.476, 8.21], [8.38, 4.657, 2.775], [5.209, 3.247, 8.379], [5.37, 8.139, 10.374], [0.202, 1.255, 3.888], [9.676, 5.085, 9.784], [3.336, 11.161, 1.846], [7.225, 4.949, 7.867], [6.85, 0.896, 5.761], [10.708, 7.318, 8.003], [7.035, 6.104, 10.595], [3.214, 4.719, 5.25], [9.53, 7.871, 3.694], [2.052, 1.939, 9.108], [6.285, 7.619, 7.651], [0.388, 3.949, 4.978], [1.564, 7.178, 11.936], [4.15, 10.803, 11.15], [3.141, 2.048, 5.118], [9.567, 8.079, 10.887], [6.034, 4.577, 1.458], [6.188, 10.321, 6.439], [2.56, 3.354, 2.612], [9.971, 5.734, 5.753], [10.024, 11.634, 8.776], [9.722, 6.242, 1.057], [10.511, 3.369, 11.63], [6.943, 7.068, 2.754], [3.771, 8.632, 3.61], [1.669, 10.231, 11.79], [4.665, 9.937, 8.65], [8.946, 9.276, 5.932], [7.425, 9.605, 3.568], [4.715, 11.484, 4.258], [4.248, 5.883, 3.065], [10.36, 1.023, 1.089], [0.957, 10.062, 3.676], [9.567, 0.143, 5.008], [1.737, 6.764, 3.321], [7.35, 0.267, 9.243], [9.766, 10.75, 2.366], [6.751, 9.055, 0.51], [10.449, 3.071, 3.183], [2.532, 10.979, 6.235], [0.498, 1.709, 6.582], [10.653, 2.433, 9.051], [11.711, 0.297, 10.912], [11.776, 10.519, 6.662], [6.424, 1.677, 2.902], [2.883, 4.488, 9.071], [9.214, 10.708, 11.325], [1.019, 0.393, 1.417], [8.393, 9.435, 8.913], [6.42, 11.807, 0.798], [7.547, 3.118, 10.053]], "Te": [[5.228, 0.007, 6.004], [1.446, 9.6, 6.88], [6.104, 1.702, 1.074], [2.77, 11.741, 0.12], [6.618, 5.237, 3.131], [3.155, 3.011, 10.203], [10.013, 9.712, 9.878], [7.939, 8.209, 4.726], [11.241, 2.398, 5.104], [3.837, 3.413, 4.003], [11.208, 4.013, 9.923], [5.657, 7.22, 0.057], [11.378, 11.432, 0.66], [7.08, 3.087, 8.227], [3.306, 6.933, 4.354], [4.818, 8.731, 7.234], [11.501, 6.268, 6.69], [11.515, 6.639, 0.179]]}}, "structure_relaxed_by_dft": {"cubic_cell_side_angstrom": 11.874, "positions_angstrom": {"La": [[8.746, 1.52, 3.018], [2.911, 8.633, 10.23], [0.143, 2.549, 1.1], [2.188, 11.793, 4.037], [5.051, 5.789, 8.976], [8.278, 11.412, 7.032], [2.063, 3.516, 6.912], [1.75, 8.768, 1.993], [8.382, 6.895, 8.617], [8.981, 1.236, 10.466], [10.63, 10.385, 4.395], [8.878, 8.494, 1.337], [10.447, 5.318, 3.247], [2.81, 5.337, 1.103], [5.434, 10.092, 2.415], [6.294, 10.457, 10.327], [8.133, 4.633, 11.715], [0.281, 0.409, 8.614]], "O": [[3.962, 8.146, 0.832], [2.038, 3.395, 11.535], [7.742, 2.217, 0.581], [11.389, 7.99, 1.322], [1.427, 9.915, 8.695], [0.039, 4.8, 7.672], [0.279, 5.136, 1.339], [4.275, 5.787, 11.25], [3.507, 7.458, 8.116], [8.385, 4.043, 3.083], [5.101, 3.217, 8.21], [5.27, 8.089, 10.359], [0.103, 0.93, 4.236], [9.594, 5.08, 9.542], [3.255, 11.051, 1.864], [7.088, 4.961, 7.747], [6.6, 1.108, 5.933], [10.668, 7.368, 7.808], [7.012, 6.124, 10.412], [3.31, 4.662, 5.156], [9.718, 7.874, 3.742], [2.155, 1.942, 9.008], [6.21, 7.614, 7.583], [0.501, 3.893, 4.97], [1.56, 7.072, 11.835], [3.955, 10.818, 10.999], [3.118, 1.991, 5.162], [9.418, 8.029, 10.8], [6.164, 4.392, 1.496], [6.099, 10.357, 6.44], [2.685, 3.203, 2.581], [9.926, 5.651, 5.672], [9.938, 11.603, 8.794], [9.676, 6.079, 1.041], [10.337, 3.377, 11.418], [7.466, 6.617, 2.774], [3.87, 8.626, 3.574], [1.578, 10.091, 11.751], [4.583, 9.881, 8.604], [8.902, 9.332, 5.865], [7.447, 9.34, 3.462], [4.664, 11.509, 4.348], [4.481, 5.906, 2.98], [10.083, 0.972, 1.017], [0.991, 9.829, 3.9], [9.251, 0.32, 4.895], [1.934, 6.656, 3.22], [7.211, 0.325, 9.113], [9.998, 10.531, 2.169], [6.628, 9.018, 0.597], [10.731, 2.972, 3.028], [2.498, 10.868, 6.286], [0.49, 1.831, 6.715], [10.473, 2.446, 8.853], [11.813, 0.68, 11.002], [11.637, 10.594, 6.664], [6.283, 1.605, 2.807], [2.887, 4.507, 9.074], [8.92, 10.667, 11.193], [0.76, 0.107, 1.651], [8.295, 9.401, 8.796], [6.18, 11.818, 0.642], [7.362, 3.135, 9.92]], "Te": [[5.063, 0.09, 6.137], [1.304, 9.549, 6.844], [5.959, 1.79, 0.989], [2.611, 11.635, 0.162], [6.709, 4.956, 3.202], [3.241, 2.99, 10.119], [9.854, 9.68, 9.836], [8.096, 8.08, 4.712], [11.249, 2.383, 5.192], [3.9, 3.263, 4.011], [11.098, 3.996, 9.697], [5.565, 7.25, 0.156], [11.113, 11.285, 0.639], [6.976, 3.099, 8.071], [3.49, 6.893, 4.262], [4.74, 8.712, 7.164], [11.457, 6.26, 6.553], [11.493, 6.522, 0.124]]}}, "run_times": ["melt and quench on the learned potential PET-MAD-S 1.6 (with VASP's single points, to correct its pressure), 6 runs (99 atoms): 5,788 to 17,051 s each on 4 vCPUs (AMD EPYC, Intel Xeon).", "r²SCAN+rVV10 relaxation in VASP, 6 runs (99 atoms): 1,016 to 18,327 s each on 16 vCPUs (AMD EPYC, Intel Xeon).", "r²SCAN response to a field in VASP, 4 runs (99 atoms): 2,262 to 4,006 s each on 16 vCPUs (AMD EPYC, Intel Xeon).", "r²SCAN+rVV10 force constants in VASP, 4 runs (99 atoms): 1,126 to 2,455 s each on 16 vCPUs (AMD EPYC, Intel Xeon).", "r²SCAN+rVV10 elastic constants in VASP, 5 runs (99 atoms): 1,776 to 4,546 s each on 16 vCPUs (AMD EPYC, Intel Xeon).", "HSE06 levels in VASP, 4 runs (99 atoms): 286 to 551 s each on 16 vCPUs (AMD EPYC, Intel Xeon).", "r²SCAN optical spectrum in VASP, 4 runs (99 atoms): 1,435 to 1,771 s each on 16 vCPUs (AMD EPYC).", "r²SCAN+rVV10 elastic constants in VASP, with no result: 2,282 s on 16 vCPUs (AMD EPYC)."]}